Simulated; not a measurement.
{"formula": "Cs2HgCl4", "space_group": "Pnma", "property": "the elastic constants, and the bulk, shear and Young's moduli", "method": {"name": "small strains, starting from the crystal as relaxed in revPBE+D3", "program": "our DFT code", "run_in": "revPBE+D3", "as_run": ["Our DFT code strained the relaxed crystal, in revPBE+D3."], "in_general": "The cell is strained slightly along each independent direction, its atoms are relaxed, and the elastic constants are read from the stresses, in the ground state's own method and magnetic order. The moduli are Hill's means for a dense polycrystal at 0 K. They say how a perfect crystal gives at first, and nothing of when it yields or breaks. Our DFT code, VASP or ABINIT gives the forces and stresses, and our own scripts fit the constants to them. Outside our DFT code they also relax the atoms, and they correct VASP's stress for its cutoff."}, "notes": ["Our DFT code strained the relaxed crystal, in revPBE+D3."], "caution": "Some of these results are doubtful; see the notes after them.", "values": {"bulk_modulus_in_GPa": null, "shear_modulus_in_GPa": null, "Young's_modulus_in_GPa": null}, "structure": {"cell": {"a": 10.103, "b": 7.668, "c": 13.545}, "sites": [["Cs", "4c", 0.0204, 0.25, 0.1737], ["Cs", "4c", 0.3776, 0.25, 0.913], ["Hg", "4c", 0.2827, 0.25, 0.5776], ["Cl", "4c", 0.0281, 0.25, 0.904], ["Cl", "4c", 0.1847, 0.25, 0.4035], ["Cl", "8d", 0.1711, 0.5148, 0.6515]], "relaxed_in": "revPBE+D3", "starting_structure": "a calculated one from the Materials Project"}, "notes_on_the_results": {"notes": ["Stiffness: a strain of about 1% moves atoms by up to 0.70 Å, too far for the stresses to be taken as linear in it, so there are no reliable elastic constants. The crystal is very soft along that motion, or unstable. Atoms of the site Cl3 move furthest, one of them roughly along [011], under the strain ε₁ = −1%, ε₄ = −1.5% (x along a and y in the plane of a and b).", "A linear fit to the stresses all the same gives, in GPa, C₁₁ = 20.5, C₁₂ = 5.8, C₁₃ = 6.3, C₂₂ = 16.0, C₂₃ = 5.9, C₃₃ = 13.0, C₄₄ = 2.3, C₅₅ = 3.8, C₆₆ = 1.6 (atoms relaxed under strains of about 1%, x along a and y in the plane of a and b). Hill's mean of those gives a bulk modulus of 9.3 GPa and a shear modulus of 3.3 GPa. These numbers may be far off, and don't count as results."]}, "run_times": {"this_calculation": ["Our DFT code, revPBE+D3 relaxation in a fixed cell for the elastic constants, 6 runs (28 atoms, 24 k-points): from 25 s (5 steps) to 2.1 min (6 steps) on 16 vCPUs, summing to 5.2 min."]}}